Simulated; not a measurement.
{"material": "amorphous SiO₂/largely crystalline HfO₂ with an oxide layer of 50% Ce and 50% Li", "family": "dipole layers between amorphous silica and largely crystalline hafnia", "design": {"dopant": "Li", "codopant": "Ce", "share": 50}, "added_cations_1e14_per_cm2": {"Ce": 3.63, "Li": 3.63}, "method": "Learned potentials made this structure. NEP89 quenched the two films, and PET-MAD relaxed them, and then, with every mass set to 25 u, melted the middle of the stack at 5000 K, held it at 3200 K for 4.5 ps, cooled it to 1400 K in 9 ps and then to 100 K, and relaxed it. r²SCAN at 500 eV (PAW, Γ point, dipole correction) then relaxed it for up to 12 steps, towards 0.12 eV/Å. Atoms tagged 0 stayed where the potentials put them, and those tagged 2 moved as one body. The undoped stacks' and crystalline oxides' values were calculated beforehand in the DFT code, with the same PAW files. A threshold shift is the vacuum step of a blank, which is the same stack with a layer of HfO₂, less this stack's.", "check_against_measurements": "This method missed its check: for six elements, differences between mean shifts were 0.32 V off, where 0.25 was allowed and predicting no change gives 0.44. That supports a large change's direction, and not its size. The other quantities are unchecked. No measured shift was compared for Ce. No measured shift was compared for Li.", "limits": "There is no silicon channel, gate metal or fixed charge, and the layer was put at the interface by hand. The potentials have no explicit long-range electrostatics. PET-MAD's energies favour large dipoles more than r²SCAN's do, so it probably exaggerates differences between layers. The slab's free faces can set its gap. The melt's height is fixed by an assumed volume for each oxide, which the added thickness mostly repeats.", "note": "This is one small glass. Its step scatters from glass to glass by 0.6 to 1.2 V, depending on the layer, so only the mean of many is a prediction. A state's shares are as the DFT code divides it among the atoms, and another division would give other shares.", "zero_of_the_shifts": "The blank only adds HfO₂ to HfO₂, which should shift nothing, yet its vacuum step lies 0.26 ± 0.05 V from that of the stack with no layer, for an unknown cause. So the zero of these shifts is unsure by about that much, and those from the blank were mostly more negative than the measured ones.", "threshold_shift_of_all_cells_V": {"mean": -0.729, "standard_error": 0.064, "cells": 121, "mean_from_the_stack_with_no_layer": -0.467}, "r2SCAN": {"vacuum_step_hafnia_less_silica_eV": 0.46, "slab_gap_eV": 1.136, "highest_filled_state_shares": {"Si": 0.0, "O": 0.95, "Hf": 0.04, "Ce": 0.0, "Li": 0.0}, "lowest_empty_state_shares": {"Si": 0.0, "O": 0.03, "Hf": 0.0, "Ce": 0.97, "Li": 0.0}, "threshold_shift_V": -1.707, "largest_force_left_eV_per_angstrom": 0.107, "dopants": {"Ce": {"effective_coordination_number": 5.12, "oxygen_bond_angstrom": 2.228, "share_of_its_oxygens_on_Si": 0.24, "share_of_its_oxygens_on_Hf": 0.65}, "Li": {"effective_coordination_number": 2.97, "oxygen_bond_angstrom": 1.983, "share_of_its_oxygens_on_Si": 0.38, "share_of_its_oxygens_on_Hf": 0.62}}, "Si_O_Si_bridges": 46, "oxygens_on_one_Si": 5, "O_O_bonds": 0}, "structure_from_the_learned_potentials": {"cell_angstrom": [10.5, 10.5, 28.0], "elements": "Si O O O O O O Si O Si O O Si O Si Si O O O O O O O Si O Si Si Si O Si O O Si O Si O O O Si Si O O O O O O Si Si O O O O O O Si Si O O O O O Si Si O O O O Si O Si O Si Hf O O Hf O O Hf Hf Hf O O Hf O O Hf O O O O O O Hf Hf O O Hf O O O O O O O O Hf O O Hf O O Hf Hf O O Hf O O O O O O Hf O Hf O O O Hf O O O Hf Hf Hf Hf O O O O O Hf Hf O O Ce O O O Li O O O Ce Li O O Li Ce Li Ce", "tags": "111010101010111010011001010101100011111010010110000111001101001101000001211112221112221121212212111211121112221221221211222121111212212121212222111111111111111111", "positions_angstrom": [[6.697, 2.912, 10.679], [2.593, 9.968, 11.402], [2.418, 3.967, 15.155], [4.388, 4.452, 5.988], [0.805, 7.507, 11.366], [7.135, 4.186, 5.92], [3.526, 2.16, 12.48], [8.097, 5.47, 6.296], [0.058, 4.443, 14.256], [2.338, 1.19, 5.732], [6.584, 1.641, 9.654], [5.652, 2.505, 7.365], [5.686, 7.546, 9.575], [7.034, 6.624, 9.704], [8.605, 1.299, 12.061], [0.326, 8.301, 8.357], [8.476, 7.513, 11.822], [5.387, 7.601, 7.965], [7.51, 8.94, 6.899], [6.284, 8.736, 12.832], [1.487, 1.653, 11.463], [2.685, 3.723, 7.7], [7.8, 0.941, 7.489], [0.348, 2.546, 10.799], [9.202, 10.196, 5.343], [6.113, 9.873, 11.614], [0.176, 9.542, 5.675], [4.464, 3.448, 12.562], [9.549, 5.746, 5.595], [3.145, 1.075, 11.259], [9.464, 1.59, 10.661], [5.148, 8.707, 5.703], [6.307, 1.23, 8.137], [0.181, 9.492, 7.289], [1.39, 9.051, 10.922], [5.3, 3.488, 11.137], [9.567, 8.044, 9.388], [4.427, 6.859, 10.365], [7.329, 5.233, 8.989], [5.132, 10.328, 5.96], [9.441, 1.774, 13.361], [1.743, 5.409, 5.76], [5.978, 4.854, 8.202], [10.33, 3.879, 11.539], [0.517, 6.892, 7.567], [3.241, 1.709, 9.632], [4.377, 6.369, 11.941], [0.481, 6.482, 5.993], [0.49, 7.967, 5.207], [2.345, 2.781, 5.274], [3.814, 0.568, 5.414], [6.099, 8.97, 10.218], [1.553, 8.831, 9.291], [7.497, 2.56, 12.046], [2.765, 4.144, 6.13], [6.256, 7.944, 6.635], [7.657, 4.048, 10.025], [3.676, 4.894, 12.335], [8.501, 5.274, 7.871], [4.871, 0.384, 11.485], [6.557, 0.323, 5.297], [7.849, 10.387, 6.228], [7.132, 7.324, 12.817], [10.347, 9.626, 11.292], [1.267, 0.123, 5.102], [0.78, 2.627, 9.168], [5.297, 0.058, 7.585], [2.272, 2.344, 8.445], [1.971, 1.234, 7.316], [5.749, 4.013, 6.811], [7.004, 6.656, 6.016], [9.747, 8.095, 11.039], [10.006, 2.214, 22.462], [4.468, 9.298, 17.135], [7.211, 3.991, 19.172], [0.506, 5.685, 18.768], [9.637, 5.734, 17.21], [3.608, 3.963, 22.889], [2.166, 7.461, 21.367], [4.757, 5.711, 22.455], [3.294, 0.442, 17.642], [9.858, 7.505, 19.088], [4.697, 7.49, 18.967], [10.005, 5.713, 22.471], [6.006, 5.712, 20.87], [6.048, 0.461, 22.836], [0.513, 2.187, 18.67], [1.873, 3.937, 19.143], [8.857, 7.464, 22.898], [7.21, 9.024, 17.2], [8.86, 0.47, 22.897], [1.95, 0.472, 19.247], [8.858, 3.962, 22.892], [4.755, 9.209, 22.461], [0.48, 9.247, 18.778], [0.756, 9.206, 20.886], [1.963, 1.989, 17.144], [6.208, 2.34, 15.403], [9.948, 0.46, 18.631], [0.8, 3.965, 22.835], [7.196, 7.433, 19.239], [6.493, 0.641, 14.806], [9.859, 3.887, 18.96], [3.284, 9.21, 21.073], [1.933, 7.512, 19.196], [7.717, 6.576, 14.1], [3.215, 7.493, 17.522], [8.536, 2.214, 21.073], [0.8, 0.463, 22.836], [7.422, 7.463, 21.364], [10.009, 2.651, 16.755], [3.608, 7.461, 22.888], [10.007, 9.213, 22.473], [5.781, 5.718, 18.723], [8.535, 9.215, 21.086], [3.28, 5.712, 21.072], [8.47, 7.426, 17.598], [0.763, 2.212, 20.88], [4.649, 0.522, 19.057], [7.118, 0.446, 19.255], [0.754, 5.716, 20.884], [3.287, 2.21, 21.079], [6.049, 3.968, 22.836], [5.92, 2.18, 18.775], [3.609, 0.459, 22.892], [5.891, 9.229, 18.737], [1.123, 0.233, 14.881], [1.928, 9.343, 17.301], [1.862, 5.844, 17.289], [7.423, 0.464, 21.369], [5.286, 3.466, 13.941], [8.534, 5.714, 21.083], [6.048, 7.458, 22.832], [8.489, 4.001, 17.401], [7.42, 3.965, 21.364], [0.922, 8.857, 15.47], [4.755, 2.212, 22.468], [0.401, 7.436, 14.169], [6.009, 2.218, 20.885], [7.15, 5.762, 17.202], [0.799, 7.464, 22.845], [6.009, 9.208, 20.879], [2.17, 3.961, 21.363], [2.172, 0.46, 21.365], [3.413, 7.256, 12.856], [5.98, 6.253, 12.294], [1.934, 6.072, 14.036], [7.628, 0.048, 11.759], [2.581, 7.656, 15.509], [7.783, 3.829, 15.225], [9.486, 1.365, 8.783], [4.457, 5.861, 17.053], [4.665, 2.005, 16.872], [7.25, 2.27, 17.245], [8.858, 4.321, 13.276], [8.268, 0.405, 17.711], [9.977, 8.705, 16.848], [4.718, 3.918, 18.811], [6.126, 9.565, 15.644], [0.749, 2.281, 14.999], [6.77, 5.575, 15.334], [3.178, 4.029, 17.188]]}, "structure_after_r2SCAN": {"cell_angstrom": [10.5, 10.5, 28.0], "elements": "Si O O O O O O Si O Si O O Si O Si Si O O O O O O O Si O Si Si Si O Si O O Si O Si O O O Si Si O O O O O O Si Si O O O O O O Si Si O O O O O Si Si O O O O Si O Si O Si Hf O O Hf O O Hf Hf Hf O O Hf O O Hf O O O O O O Hf Hf O O Hf O O O O O O O O Hf O O Hf O O Hf Hf O O Hf O O O O O O Hf O Hf O O O Hf O O O Hf Hf Hf Hf O O O O O Hf Hf O O Ce O O O Li O O O Ce Li O O Li Ce Li Ce", "tags": "111010101010111010011001010101100011111010010110000111001101001101000001211112221112221121212212111211121112221221221211222121111212212121212222111111111111111111", "positions_angstrom": [[6.708, 2.911, 10.683], [2.552, 10.023, 11.354], [2.655, 3.928, 14.568], [4.388, 4.452, 5.988], [0.726, 7.496, 11.251], [7.135, 4.186, 5.92], [3.522, 2.181, 12.503], [8.097, 5.47, 6.296], [0.221, 4.491, 13.852], [2.338, 1.19, 5.732], [6.586, 1.664, 9.639], [5.652, 2.505, 7.365], [5.687, 7.519, 9.547], [7.076, 6.661, 9.659], [8.619, 1.247, 11.971], [0.326, 8.301, 8.357], [8.43, 7.578, 11.735], [5.387, 7.601, 7.965], [7.51, 8.94, 6.899], [6.275, 8.822, 12.856], [1.476, 1.774, 11.483], [2.685, 3.723, 7.7], [7.8, 0.941, 7.489], [0.31, 2.535, 10.695], [9.202, 10.196, 5.343], [6.086, 9.916, 11.598], [0.176, 9.542, 5.675], [4.445, 3.501, 12.534], [9.549, 5.746, 5.595], [3.15, 1.1, 11.251], [9.447, 1.576, 10.548], [5.148, 8.707, 5.703], [6.307, 1.23, 8.137], [0.181, 9.492, 7.289], [1.398, 9.028, 10.892], [5.299, 3.457, 11.125], [9.518, 8.125, 9.324], [4.432, 6.697, 10.154], [7.328, 5.244, 8.985], [5.132, 10.328, 5.96], [9.577, 1.622, 13.19], [1.743, 5.409, 5.76], [5.978, 4.854, 8.202], [10.294, 3.93, 11.284], [0.517, 6.892, 7.567], [3.236, 1.739, 9.638], [4.31, 6.394, 11.752], [0.481, 6.482, 5.993], [0.49, 7.967, 5.207], [2.345, 2.781, 5.274], [3.814, 0.568, 5.414], [5.988, 8.929, 10.262], [1.574, 8.819, 9.262], [7.544, 2.545, 12.024], [2.765, 4.144, 6.13], [6.256, 7.944, 6.635], [7.635, 4.099, 10.069], [3.677, 4.924, 12.217], [8.501, 5.274, 7.871], [4.847, 0.428, 11.459], [6.557, 0.323, 5.297], [7.849, 10.387, 6.228], [7.082, 7.402, 12.727], [10.363, 9.658, 11.251], [1.267, 0.123, 5.102], [0.762, 2.569, 9.091], [5.297, 0.058, 7.585], [2.272, 2.344, 8.445], [1.971, 1.234, 7.316], [5.749, 4.013, 6.811], [7.004, 6.656, 6.016], [9.71, 8.16, 10.97], [10.496, 2.224, 21.832], [4.872, 9.293, 16.515], [7.68, 3.957, 18.573], [0.982, 5.726, 18.125], [10.091, 5.751, 16.576], [4.098, 3.972, 22.259], [2.656, 7.471, 20.737], [5.247, 5.721, 21.825], [3.729, 0.446, 17.048], [10.319, 7.506, 18.443], [5.146, 7.488, 18.34], [10.495, 5.723, 21.84], [6.496, 5.722, 20.24], [6.538, 0.47, 22.206], [0.983, 2.214, 18.057], [2.37, 3.965, 18.473], [9.347, 7.474, 22.267], [7.596, 9.004, 16.539], [9.35, 0.48, 22.267], [2.412, 0.515, 18.633], [9.348, 3.972, 22.262], [5.245, 9.218, 21.83], [0.884, 9.295, 18.204], [1.246, 9.216, 20.255], [2.403, 1.982, 16.498], [6.609, 2.312, 14.895], [10.394, 0.522, 18.097], [1.29, 3.974, 22.205], [7.662, 7.471, 18.61], [6.78, 0.65, 14.16], [10.339, 3.938, 18.371], [3.774, 9.22, 20.443], [2.395, 7.469, 18.542], [7.707, 6.65, 13.976], [3.663, 7.505, 16.898], [9.026, 2.224, 20.443], [1.29, 0.473, 22.205], [7.912, 7.473, 20.733], [10.428, 2.656, 16.183], [4.098, 7.471, 22.258], [10.497, 9.222, 21.842], [6.223, 5.731, 18.139], [9.025, 9.225, 20.456], [3.77, 5.721, 20.442], [8.897, 7.448, 16.967], [1.253, 2.222, 20.25], [5.1, 0.505, 18.454], [7.585, 0.436, 18.611], [1.244, 5.726, 20.253], [3.777, 2.22, 20.448], [6.539, 3.978, 22.205], [6.386, 2.151, 18.184], [4.099, 0.469, 22.261], [6.34, 9.232, 18.109], [1.574, 0.263, 14.221], [2.324, 9.387, 16.742], [2.304, 5.832, 16.548], [7.913, 0.474, 20.739], [5.367, 3.605, 13.844], [9.024, 5.724, 20.452], [6.538, 7.468, 22.201], [8.942, 4.022, 16.868], [7.91, 3.974, 20.733], [1.28, 8.982, 14.967], [5.245, 2.221, 21.838], [0.5, 7.463, 13.953], [6.499, 2.228, 20.255], [7.601, 5.737, 16.677], [1.289, 7.473, 22.215], [6.499, 9.217, 20.248], [2.66, 3.971, 20.732], [2.662, 0.47, 20.734], [3.266, 7.344, 12.444], [5.911, 6.377, 12.188], [2.003, 6.034, 13.906], [7.628, 0.025, 11.562], [2.907, 7.766, 14.965], [8.068, 3.885, 14.69], [9.553, 1.244, 8.704], [4.931, 5.881, 16.361], [5.105, 1.981, 16.318], [7.715, 2.247, 16.637], [8.954, 4.62, 12.952], [8.756, 0.4, 17.094], [10.323, 8.892, 16.332], [5.195, 3.928, 18.152], [6.459, 9.523, 14.997], [1.076, 2.286, 14.335], [6.573, 5.642, 15.091], [3.647, 3.982, 16.563]]}, "run_times": ["melt and quench of 2 cells with the learned potential PET-MAD, 64 runs (162 atoms): 2,129 to 5,358 s each on 4 vCPUs (AMD EPYC, Intel Xeon).", "r²SCAN relaxation, 128 runs (162 atoms): 332 to 5,263 s each on 16 vCPUs (AMD EPYC, Intel Xeon).", "HSE06 single point, 4 runs (162 atoms): 456 to 1,578 s each on 16 vCPUs (AMD EPYC, Intel Xeon)."]}